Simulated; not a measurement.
{"formula": "Sr2CuO2F", "space_group": "R-3m", "property": "electric field gradients and quadrupole couplings", "method": {"name": "r²SCAN", "program": "dft", "known_error": "In our tests on 74 crystals, 83 quadrupole couplings of various elements lay typically 10% from the measured ones, and within 25% four times in five, though small ones can be far off."}, "notes": ["The gradients are for atoms at rest. Vzz is the tensor's principal value of largest size. A coupling is the size of eQVzz/h, for the isotope's tabulated quadrupole moment Q (Stone, IAEA, INDC(NDS)-0833, 2021).", "The remaining notes are on the crystal's structure and ground state.", "r²SCAN binds monovalent Cu in oxides too weakly against divalent Cu and the metal, by about 0.1 eV for each Cu atom in our test against measurement. So it makes Cu₂O unstable against CuO and Cu, though the real one is stable.", "r²SCAN puts Cu's and Ag's filled d levels too high, so such a compound's gap is typically 0.8 to 1.5 eV too narrow, and can close."], "values": {"sites": {"Sr": {"Vzz_1e21_V_per_m2": 13.7, "asymmetry": 0.0, "isotope": "87Sr", "quadrupole_coupling_size_MHz": 101, "highest_NQR_line_MHz": 16.9}, "Cu": {"Vzz_1e21_V_per_m2": -9.77, "asymmetry": 0.0, "Vzz_axis": "along c (towards a neighbouring O)", "isotope": "63Cu", "quadrupole_coupling_size_MHz": 52.0, "highest_NQR_line_MHz": 26.0}, "O": {"Vzz_1e21_V_per_m2": 6.41, "asymmetry": 0.0, "isotope": "17O", "quadrupole_coupling_size_MHz": 3.97, "highest_NQR_line_MHz": 1.19}, "F": {"Vzz_1e21_V_per_m2": -1.83, "asymmetry": 0.0}}}, "structure": {"cell": {"a": 3.944, "c": 24.417}, "sites": [["Sr", "6c", 0, 0, 0.2318], ["Cu", "3a", 0, 0, 0], ["O", "6c", 0, 0, 0.0736], ["F", "3b", 0, 0, 0.5]], "relaxed_in": "r²SCAN", "starting_structure": "a calculated one from the Open Quantum Materials Database"}, "ground_state": {"method": "r²SCAN", "program": "dft", "energy_above_hull_meV_per_atom": 92, "magnetic_order": "none"}, "notes_on_the_results": {"notes": ["By Löwdin's projections, Cu's d orbitals hold 9.59 electrons, and dxy + dx²−y² − (dxz + dyz)/2 − dz² is +0.35, with z along the axis of Vzz. These counts move charge from anions to cations, so they compare only between sites with like neighbours, and to about 0.03 electron. A positive imbalance makes Vzz more positive, but uneven p orbitals, which aren't counted, often outweigh it."]}, "run_times": {"this_property": ["r²SCAN single point with electric field gradients (6 atoms, 432 k-points): 8 s on 4 vCPUs (AMD EPYC).", "r²SCAN single point (6 atoms, 432 k-points): 7 s on 4 vCPUs (AMD EPYC).", "Together these used 60 vCPU-seconds."]}}